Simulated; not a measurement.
{"formula": "Cs3Ac(AsO4)2", "space_group": "P-3m1", "property": "spin–orbit splittings at the band edges", "method": {"name": "r²SCAN with spin–orbit coupling", "program": "dft", "known_error": "In our tests on 11 semiconductors with no atom heavier than tellurium, r²SCAN's split-off energies were typically 5% under the measured ones (in Carrier and Wei, arXiv:cond-mat/0403409), while its gaps are usually too narrow, and its spin splittings have had only one test against measurement (Sakano et al., arXiv:1205.3005)."}, "notes": ["The bands, and so the gap, were made self-consistent with spin–orbit coupling, with no atom moved.", "The crystal has an inversion, which with time reversal keeps every level twofold, so no band's spins are split.", "The remaining notes are on the crystal's structure and ground state.", "The gap in r²SCAN is typically 20 to 30% too narrow, by our tests."], "values": {"r²SCAN_gap_without_the_coupling_eV": 4.62, "r²SCAN_gap_with_the_coupling_eV": 4.57, "valence_top_at": "Γ", "conduction_bottom_at": "Γ", "valence_spin_splitting_meV": 0, "valence_spin_splitting_coefficient_α_eV_Å": 0, "conduction_spin_splitting_meV": 0, "conduction_spin_splitting_coefficient_α_eV_Å": 0}, "structure": {"cell": {"a": 6.235, "c": 8.689}, "sites": [["Cs", "1a", 0, 0, 0], ["Cs", "2d", "1/3", "2/3", 0.2537], ["Ac", "1b", 0, 0, 0.5], ["As", "2d", "1/3", "2/3", 0.7365], ["O", "2d", "1/3", "2/3", 0.9278], ["O", "6i", 0.1855, 0.8145, 0.6674]], "relaxed_in": "r²SCAN", "starting_structure": "a calculated one from the Alexandria database"}, "ground_state": {"method": "r²SCAN", "program": "dft", "energy_above_hull_meV_per_atom": 1, "magnetic_order": "none"}, "notes_on_the_results": {"notes": ["Without the coupling, neither edge is a threefold level that lies clear of the other bands, so no split-off energy is given."]}, "run_times": {"this_property": ["r²SCAN+SOC single point with band energies (14 atoms, 36 k-points, with a search for the band edges over many further k-points): 92 s on 16 vCPUs (Intel Xeon)."]}}